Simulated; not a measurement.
{"formula": "HfZr2IrAu2In3", "space_group": "Amm2", "property": "orbital make-up of the electronic states", "method": {"name": "r²SCAN, with Löwdin's projections of the states", "program": "our DFT code", "known_error": "In our tests on 61 crystals, our DFT code and VASP agreed within 0.05 eV on a centre and 1 point on a share nine times in ten, but another choice of orbitals often changes a share by 10 to 60% of itself, and typically moves a centre by 0.1 eV, or by 0.3 for an early metal's d and 0.7 for a metal's p."}, "notes": ["Our DFT code projects the states on free atoms' orbitals, made orthogonal by Löwdin's method, and our own script averages over energy, so counts and shares are approximate.", "A shell's centre is the mean energy of the middle 80% of its filled states, over all its element's atoms, and its marks are the means around their 10% and 90% points. Its count includes its share of the bonds, so a formally empty shell has one too.", "Energies are from the Fermi level, and states are counted down to −12 eV, or −17 for Hf 5d, Zr 4d, In 5s and In 5p. A shell may have gaps between its marks, so its centre is a mean and needn't be a level. Weight in a distant band can pull a mark far out, and the centre too.", "Densities of states are of both spins, and are converged to about 5%, except beside narrow peaks and in dips. Those at the Fermi level are averaged over about 0.1 eV, so beside a steep edge they take in its tail.", "The rest of the states lies in shells that aren't named, such as most elements' outer s, or in no orbital, as between the atoms. Most metals' empty p shells aren't projected on, so their neighbours' counts and shares take in part of that weight."], "values": {"filled_shells": {"Hf 5d": {"electrons_per_atom": 2.9, "centre_eV": -2.31, "lower_mark_eV": -6.1, "upper_mark_eV": -0.3}, "Zr 4d": {"electrons_per_atom": 3.0, "centre_eV": -2.02, "lower_mark_eV": -5.9, "upper_mark_eV": -0.3}, "Ir 5d": {"electrons_per_atom": 8.0, "centre_eV": -2.86, "lower_mark_eV": -4.3, "upper_mark_eV": -1.4}, "Au 5d": {"electrons_per_atom": 9.4, "centre_eV": -5.38, "lower_mark_eV": -6.1, "upper_mark_eV": -4.3}, "In 5s": {"electrons_per_atom": 1.1, "centre_eV": -6.39, "lower_mark_eV": -8.9, "upper_mark_eV": -2.2}, "In 5p": {"electrons_per_atom": 2.5, "centre_eV": -3.14, "lower_mark_eV": -6.8, "upper_mark_eV": -0.5}}, "states_at_the_fermi_level_per_eV_per_atom": 0.48, "mean_states_per_eV_per_atom_in_ranges_from_the_fermi_level": {"−1.5 to 0 eV": 0.68, "−0.3 to 0 eV": 0.6, "0 to 0.3 eV": 0.53, "0 to 1.5 eV": 0.54}, "shares_at_the_fermi_level_percent": {"Zr 4d": 44, "Hf 5d": 19, "In 5p": 16, "Ir 5d": 7, "Au 5d": 5, "In 5s": 1, "the rest": 9}, "states_at_the_fermi_level_per_eV_per_atom_of_its_element": {"Hf 5d": 0.82, "Zr 4d": 0.95, "Ir 5d": 0.29, "Au 5d": 0.098, "In 5s": 0.009, "In 5p": 0.23}}, "structure": {"cell": {"a": 4.087, "b": 12.351, "c": 7.178}, "sites": [["Hf", "2a", 0, 0, 0], ["Zr", "4d", 0, 0.1991, 0.4067], ["Ir", "2a", 0, 0, 0.6109], ["Au", "4e", 0.5, 0.1639, 0.104], ["In", "2b", 0.5, 0, 0.3541], ["In", "4e", 0.5, 0.1289, 0.7312]], "relaxed_in": "r²SCAN", "starting_structure": "a calculated one from the Open Quantum Materials Database"}, "ground_state": {"method": "r²SCAN", "program": "our DFT code", "energy_above_hull_meV_per_atom": 84, "magnetic_order": "none"}, "notes_on_the_results": {"notes": ["Within 1.5 eV of the Fermi level the density of states, per eV and atom and averaged over about 0.1 eV, is highest (0.96) at +1.30 eV. Within 1.5 eV of the Fermi level it is lowest (0.20) at +0.50 eV.", "These states are calculated without spin–orbit coupling, which would split Au 5d, Hf 5d, In 5p and Ir 5d."]}, "run_times": {"this_property": ["Our DFT code, r²SCAN single point with density of states (9 atoms, 324 k-points, 1,936-point k-mesh for the density of states): 51 s on 16 vCPUs (AMD EPYC)."]}}